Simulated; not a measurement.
{"formula": "Rb4Mg3H10", "space_group": "Cmce", "property": "point defect", "of": {"defect": "Mg vacancy", "site": ["Mg", "4a", 0, 0, 0]}, "method": {"name": "HSE06 supercell at one k-point, with the atoms held where r²SCAN left them after a search in PBEsol, and corrected for its size", "program": "VASP 6.6.1, with our DFT code for the band gap and the permittivities, and pydefect 0.10.1 for the correction"}, "notes": ["VASP then ran HSE06 on six of the defect's structures and on the perfect cell, with the atoms held. Those are the states that were stable in r²SCAN or might become so, and the hybrid hasn't tested any other charge. The valence-band top is the perfect cell's highest level, moved by r²SCAN's step from its k-point to the true top, and the gap of 4.5 eV is HSE06's by our DFT code.", "At a charge of 0 or above, the vacancy's holes can bond the anions around it in many ways. So further starting structures brought those anions together, or moved one towards the empty site. The most promising new structures, if any, were also relaxed in r²SCAN, and count where it finds them clearly lower. A still lower one isn't ruled out.", "The remaining notes are on the crystal's structure and ground state.", "The gap in r²SCAN is typically 20 to 30% too narrow, by our tests."], "caution": "Some of these results are doubtful; see the notes after them.", "structure": {"cell": {"a": 6.004, "b": 14.091, "c": 13.393}, "sites": [["Rb", "8f", 0, 0.04, 0.3611], ["Rb", "8f", 0, 0.243, 0.1042], ["Mg", "4a", 0, 0, 0], ["Mg", "8f", 0, 0.1239, 0.844], ["H", "8e", 0.25, 0.3856, 0.25], ["H", "8f", 0, 0.0252, 0.1447], ["H", "8f", 0, 0.2426, 0.3554], ["H", "16g", 0.2135, 0.0988, 0.9616]], "relaxed_in": "r²SCAN", "starting_structure": "a calculated one from the Materials Project"}, "values": {"host_band_gap_eV": 4.46, "stable_charges": [2, 0, -2], "transition_levels": [{"charges": "+2/0", "above_valence_band_eV": 2.04, "below_conduction_band_eV": 2.43}, {"charges": "0/-2", "above_valence_band_eV": 3.0, "below_conduction_band_eV": 1.47}]}, "ground_state": {"method": "r²SCAN", "program": "our DFT code", "energy_above_hull_meV_per_atom": 0, "magnetic_order": "none"}, "notes_on_the_results": {"notes": ["Charges from +2 to −2 were calculated, in a supercell of 102 atoms whose images lie 11.4 Å apart. There, at one mean-value k-point, away from Γ, VASP relaxed 33 defect structures with PBEsol, and then, with r²SCAN, the best at each charge that the defect held. A relaxation stops, often at its first step in the second functional, once it is predicted to gain under 4 meV more in the first or 8 meV in the second, and that gain is counted. One that runs out of steps may have up to 50 meV left. The size correction (after Kumagai and Oba) uses a static permittivity of 6.8 to 10.8 by axis. Of two sites it is on the one that is lowest at a charge of −2, by 0.06 eV in PBEsol. Its other charges were started only there, and on another site its levels may differ.", "As the Fermi level rises through the gap, the defect's charge goes from +2 to 0, then −2. (+2/0) lies 2.04 eV above the valence-band top and 2.43 eV below the conduction-band bottom. It takes more than one electron at once (negative U), and there the charge +1 lies 0.94 eV higher. (0/−2) lies 3.00 eV above the valence-band top and 1.47 eV below the conduction-band bottom. It takes more than one electron at once (negative U), and there the charge −1 lies 0.87 eV higher.", "Counting from the valence-band top, the study from r²SCAN's energies, in the same gap, has (+2/0) at 1.95 eV; (0/−2) at 2.95 eV.", "At a charge of −2, its 6 nearest H (at first 1.96 Å away) move about 0.25 Å outwards. At a charge of 0, one H atom nearby moves 2.7 Å, into the empty site, and then has 1 Mg at 1.93 Å, 1 H at 2.35 Å and 1 Rb at 2.78 Å, while one other H atom moves 2.2 Å, and two H have formed a bond of 0.76 Å. At a charge of +2, one H atom nearby moves 2.7 Å, into the empty site, and then has 1 H at 0.77 Å, while 2 other H atoms move 2.3 to 2.5 Å, and 4 atoms have between them formed 2 H–H bonds of 0.76 Å.", "At a charge of 0 it has in effect become H on Mg's site beside a vacancy of H. No barrier to that change was calculated, so a plain vacancy may persist, with other levels. Only the nearest neighbours are listed, so longer bonds may be left out.", "HSE06 often makes so wide a gap too narrow, by a few tenths of an eV or, in the widest, by over 2 eV, so levels may lie further from one edge or both than is given, and one just inside the true gap may be missed."], "on_the_method": {"known_error": "This sort of defect wasn't checked systematically, but donors' levels deeper than 0.1 eV were 0.3 eV from measured ones on average, and anion vacancies' 0.5 eV."}}, "run_times": {"this_property": ["Our DFT code, r²SCAN single point (34 atoms, 16 k-points): 17 s on 4 vCPUs (Intel Xeon).", "Our DFT code, HSE06 single point with band energies (34 atoms, 12 k-points, bands at 4 k-points): 3.0 min on 16 vCPUs (Intel Xeon).", "Our DFT code, r²SCAN single point with band energies (34 atoms, 40 k-points, bands at 4 k-points): 16 s on 16 vCPUs (Intel Xeon).", "Our DFT code, r²SCAN DFPT Γ-point phonons, permittivity and Born charges with their ground state (34 atoms, 16 k-points, further k-points of its own for the field's response): 1.7 min on 16 vCPUs (Intel Xeon).", "pydefect, finite-size charge corrections, 54 runs: 2 to 15 s each on 4 vCPUs, summing to 3.5 min.", "Its runs, timed or not, include those on the perfect crystal, and the semilocal search for the defect's structures."]}}